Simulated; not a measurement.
{"formula": "ScMg2Zr", "space_group": "P4/mmm", "property": "orbital make-up of the electronic states", "method": {"name": "r²SCAN, with Löwdin's projections of the states", "program": "our DFT code", "known_error": "In our tests on 61 crystals, our DFT code and VASP agreed within 0.05 eV on a centre and 1 point on a share nine times in ten, but another choice of orbitals often changes a share by 10 to 60% of itself, and typically moves a centre by 0.1 eV, or by 0.3 for an early metal's d and 0.7 for a metal's p."}, "notes": ["Our DFT code projects the states on free atoms' orbitals, made orthogonal by Löwdin's method, and our own script averages over energy, so counts and shares are approximate.", "A shell's centre is the mean energy of the middle 80% of its filled states, over all its element's atoms, and its marks are the means around their 10% and 90% points. Its count includes its share of the bonds, so a formally empty shell has one too.", "Energies are from the Fermi level, and states are counted down to −17 eV. A shell may have gaps between its marks, so its centre is a mean and needn't be a level. Weight in a distant band can pull a mark far out, and the centre too.", "Densities of states are of both spins, and are converged to about 5%, except beside narrow peaks and in dips. Those at the Fermi level are averaged over about 0.1 eV, so beside a steep edge they take in its tail.", "The rest of the states lies in shells that aren't named, such as most elements' outer s, or in no orbital, as between the atoms. Most metals' empty p shells aren't projected on, so their neighbours' counts and shares take in part of that weight.", "The d shell of Sc is wide enough to take in part of the neighbours' states, so its weight in the filled states and at the Fermi level can be too high."], "caution": "The crystal's structure or ground state is in some doubt; see the notes after the results.", "structure": {"cell": {"a": 3.483, "c": 7.422}, "sites": [["Sc", "1a", 0, 0, 0], ["Mg", "2h", 0.5, 0.5, 0.2505], ["Zr", "1b", 0, 0, 0.5]], "relaxed_in": "r²SCAN", "starting_structure": "a calculated one from the Alexandria database"}, "values": {"filled_shells": {"Sc 3d": {"electrons_per_atom": 2.1, "centre_eV": -0.94, "lower_mark_eV": -2.6, "upper_mark_eV": -0.1}, "Zr 4d": {"electrons_per_atom": 3.5, "centre_eV": -1.09, "lower_mark_eV": -2.7, "upper_mark_eV": -0.2}}, "states_at_the_fermi_level_per_eV_per_atom": 0.86, "mean_states_per_eV_per_atom_in_ranges_from_the_fermi_level": {"−1.5 to 0 eV": 0.96, "−0.3 to 0 eV": 1.11, "0 to 0.3 eV": 0.65, "0 to 1.5 eV": 0.84}, "shares_at_the_fermi_level_percent": {"Zr 4d": 40, "Sc 3d": 35, "the rest": 25}, "states_at_the_fermi_level_per_eV_per_atom_of_its_element": {"Sc 3d": 1.2, "Zr 4d": 1.36}}, "ground_state": {"method": "r²SCAN", "program": "our DFT code", "energy_above_hull_meV_per_atom": 84, "magnetic_order": "ferromagnetic", "kind_of_order_is_decided_in_this_method": false}, "notes_on_the_results": {"notes": ["Within 1.5 eV of the Fermi level the density of states, per eV and atom and averaged over about 0.1 eV, is highest (1.45) at the upper end of that range. Within 1.5 eV of the Fermi level it is lowest (0.43) at +0.35 eV.", "The remaining notes are on the crystal's structure and ground state.", "The crystal lies 84 meV per atom above another structure of this formula, one from Alexandria in space group P4mm.", "The magnetic order is undecided, since the lowest states are too close to rank with confidence. DFT often gives a metal weak moments that the real one lacks, so this one's may not be real."]}, "run_times": {"this_property": ["Our DFT code, r²SCAN single point with density of states (4 atoms, 500 k-points, 3,249-point k-mesh for the density of states, spin-polarised): 52 s on 4 vCPUs (Intel Xeon)."]}}